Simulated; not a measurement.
{"formula": "ZrSi2", "space_group": "Cmcm", "property": "electric field gradients and quadrupole couplings", "method": {"name": "r²SCAN", "program": "dft", "known_error": "In our tests on 74 crystals, 83 quadrupole couplings of various elements lay typically 10% from the measured ones, and within 25% four times in five, though small ones can be far off."}, "notes": ["The gradients are for atoms at rest. Vzz is the tensor's principal value of largest size. A coupling is the size of eQVzz/h, for the isotope's tabulated quadrupole moment Q (Stone, IAEA, INDC(NDS)-0833, 2021). A site's number counts its element's sites in the structure's order."], "caution": "Some of these results are doubtful; see the notes after them.", "values": {"sites": {"Zr": {"Vzz_1e21_V_per_m2": -1.16, "asymmetry": 0.39, "Vzz_axis": "along c", "isotope": "91Zr", "quadrupole_coupling_size_MHz": 4.93, "highest_NQR_line_MHz": 1.44}, "Si1": {"Vzz_1e21_V_per_m2": 3.58, "asymmetry": 0.52}, "Si2": {"Vzz_1e21_V_per_m2": -4.46, "asymmetry": 0.06}}}, "structure": {"cell": {"a": 3.684, "b": 14.891, "c": 3.666}, "sites": [["Zr", "4c", 0, 0.106, 0.25], ["Si", "4c", 0, 0.4484, 0.25], ["Si", "4c", 0, 0.7498, 0.25]], "relaxed_in": "r²SCAN", "starting_structure": "a measured one from the Crystallography Open Database"}, "ground_state": {"method": "r²SCAN", "program": "dft", "energy_above_hull_meV_per_atom": 0, "magnetic_order": "none"}, "notes_on_the_results": {"notes": ["At Si1 and Si2, a coarser mesh of k-points may change the gradient by up to a quarter, or by 0.04 × 10²¹ V/m² where it is small."]}, "run_times": {"this_property": ["r²SCAN single point with electric field gradients (6 atoms, 3,840 k-points): 9 s on 16 vCPUs (AMD EPYC).", "r²SCAN single point with electric field gradients (6 atoms, 1,728 k-points): 18 s on 4 vCPUs (AMD EPYC).", "Together these used 3.6 vCPU-minutes."]}}